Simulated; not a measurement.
{"formula": "Li7TaO6", "space_group": "R3", "property": "point defect", "of": {"defect": "Ta on Li's site", "site": ["Li", "3a", 0, 0, 0]}, "method": {"name": "HSE06 supercell at one k-point, with the atoms held where r²SCAN left them after a search in PBEsol, and corrected for its size", "program": "VASP 6.6.1, with our DFT code for the band gap and the permittivities, and pydefect 0.10.1 for the correction", "known_error": "This sort of defect wasn't checked systematically, but donors' levels deeper than 0.1 eV were 0.3 eV from measured ones on average, and anion vacancies' 0.5 eV."}, "notes": ["Only the nearest neighbours are listed, so longer bonds may be left out.", "The remaining notes are on the crystal's structure and ground state.", "In a wide-gap oxide of Ti, V, Nb, Ta, Mo or W, the gap in r²SCAN is typically 0 to 15% below the measured edge of absorption, by our tests."], "caution": "Some of these results are doubtful; see the notes after them.", "values": {"host_band_gap_eV": 6.1, "stable_charges": [4, 3, 2, 1, 0, -1, -2], "transition_levels": [{"charges": "+4/+3", "above_valence_band_eV": 3.25, "below_conduction_band_eV": 2.85}, {"charges": "+3/+2", "above_valence_band_eV": 3.7, "below_conduction_band_eV": 2.4}, {"charges": "+2/+1", "above_valence_band_eV": 4.17, "below_conduction_band_eV": 1.93}, {"charges": "+1/0", "above_valence_band_eV": 4.9, "below_conduction_band_eV": 1.2}, {"charges": "0/-1", "above_valence_band_eV": 5.08, "below_conduction_band_eV": 1.02}, {"charges": "-1/-2", "above_valence_band_eV": 5.87, "below_conduction_band_eV": 0.23}]}, "structure": {"cell": {"a": 5.516, "c": 14.574}, "sites": [["Li", "3a", 0, 0, 0], ["Li", "9b", 0.0059, 0.3893, 0.4619], ["Li", "9b", 0.0163, 0.7291, 0.564], ["Ta", "3a", 0, 0, 0.3475], ["O", "9b", 0.0487, 0.6766, 0.0949], ["O", "9b", 0.0555, 0.3539, 0.932]], "relaxed_in": "r²SCAN", "starting_structure": "a calculated one from the Materials Project"}, "ground_state": {"method": "r²SCAN", "program": "our DFT code", "energy_above_hull_meV_per_atom": 35, "magnetic_order": "none"}, "notes_on_the_results": {"notes": ["Charges from +4 to −2 were calculated, in a supercell of 84 atoms whose images lie 9.7 Å apart. There, at one mean-value k-point, away from Γ, VASP relaxed 27 defect structures with PBEsol, and then, with r²SCAN, the best at each charge that the defect held. A relaxation stops, often at its first step in the second functional, once it is predicted to gain under 4 meV more in the first or 8 meV in the second, and that gain is counted. One that runs out of steps may have up to 50 meV left. The size correction (after Kumagai and Oba) uses a static permittivity of 11.4 to 14.2 by axis. Of two sites it is on the one that is lowest at a charge of +4, by 0.69 eV in PBEsol. Its other charges were started only there, and on another site its levels may differ.", "VASP then ran HSE06 on seven of the defect's structures and on the perfect cell, with the atoms held. Those are the states that were stable in r²SCAN or might become so, and the hybrid hasn't tested any other charge. The valence-band top is the perfect cell's highest level, moved by r²SCAN's step from its k-point to the true top, and the gap of 6.1 eV is HSE06's by our DFT code. These values leave out spin–orbit coupling, which narrows the ground state's gap by 0.05 eV.", "As the Fermi level rises through the gap, the defect's charge goes from +4 to +3, then +2, then +1, then 0, then −1, then −2. (+4/+3) lies 3.25 eV above the valence-band top and 2.85 eV below the conduction-band bottom. (+3/+2) lies 3.70 eV above the valence-band top and 2.40 eV below the conduction-band bottom. (+2/+1) lies 4.17 eV above the valence-band top and 1.93 eV below the conduction-band bottom. (+1/0) lies 4.90 eV above the valence-band top and 1.20 eV below the conduction-band bottom. (0/−1) lies 5.08 eV above the valence-band top and 1.02 eV below the conduction-band bottom. (−1/−2) lies 5.87 eV above the valence-band top and 0.23 eV below the conduction-band bottom.", "Counting from the valence-band top, the study from r²SCAN's energies, in the same gap, has (+4/+3) at 3.29 eV; (+3/+2) at 3.64 eV; (+2/+1) at 4.11 eV; (+1/0) at 4.86 eV; (0/−1) at 5.03 eV; (−1/−2) at 5.76 eV.", "At a charge of +4, it has 6 O at 1.98 to 2.04 Å, where Li had 6 O at 2.07 to 2.38 Å and 3 Li at 2.45 Å (of which 3 Li are now 2.75 Å away). At a charge of +3, with one unpaired electron and 84% of the atoms' spin on one Ta, it has 6 O at 1.98 to 2.19 Å, where Li had 6 O at 2.07 to 2.38 Å and 3 Li at 2.45 Å (of which 3 Li are now 2.70 to 2.74 Å away). At a charge of +2, it has 6 O at 2.00 to 2.28 Å, where Li had 6 O at 2.07 to 2.38 Å and 3 Li at 2.45 Å (of which 3 Li are now 2.68 to 2.80 Å away), and lies 0.3 Å off the site. At a charge of +1, with one unpaired electron and 57% of the atoms' spin on one Ta, it has 6 O at 2.06 to 2.33 Å and 1 Li at 2.62 Å, where Li had 6 O at 2.07 to 2.38 Å and 3 Li at 2.45 Å (of which 2 Li are now 2.78 to 2.80 Å away), and lies 0.3 Å off the site. At a charge of 0, it has 6 O at 2.06 to 2.33 Å, where Li had 6 O at 2.07 to 2.38 Å and 3 Li at 2.45 Å (of which 3 Li are now 2.66 to 2.83 Å away), and lies 0.3 Å off the site.", "It didn't settle on every site, so a lower one may have been missed. Where Ta has a partly filled d or f shell, its levels are less sure, since its structures and spins are r²SCAN's, and a hybrid too can misplace such a shell. That near the conduction-band bottom, and at so high a charge, (−1/−2) may not lie in the gap at all, given the error of the correction for the cell's size.", "The charge 0 is stable by only 0.09 eV, which is within this method's error, so it may not be stable at all. In the study in r²SCAN, the last electron at a charge of −2 is bound hardly more deeply, if at all, than one that traps itself in the perfect crystal, which gains 0.88 eV with its self-interaction avoided. So it may belong or pass to the host, and that charge may not be stable. In such a compound of Ta, HSE06's gap may be too wide as well as too narrow, and the levels' depths err with it."]}, "run_times": {"this_property": ["Our DFT code, HSE06 single point with band energies (14 atoms, 50 k-points, bands at 4 k-points): 29 s on 16 vCPUs (AMD EPYC).", "Our DFT code, r²SCAN single point with band energies (14 atoms, 196 k-points, bands at 4 k-points): 10 s on 4 vCPUs (AMD EPYC).", "Our DFT code, r²SCAN DFPT Γ-point phonons, permittivity and Born charges with their ground state (14 atoms, 4×4×4 k-mesh, further k-points of its own for the field's response): 13 s on 16 vCPUs (AMD EPYC).", "pydefect, finite-size charge corrections, 33 runs: 2 to 3 s each on 4 vCPUs, summing to 76 s.", "Its runs, timed or not, include those on the perfect crystal, and the semilocal search for the defect's structures."]}}